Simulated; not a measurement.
{"formula": "Sr3B2S6", "space_group": "C2/c", "property": "point defect", "of": {"defect": "F on S's site", "site": ["S", "8f", 0.2218, 0.3069, 0.7801]}, "method": {"name": "r²SCAN supercell at one k-point, searched from several starting structures in PBEsol, corrected for its size, and set against HSE06's band edges", "program": "VASP 6.6.1, with our DFT code for the band edges and the permittivity, and pydefect 0.10.1 for the correction"}, "notes": ["The remaining notes are on the crystal's structure and ground state.", "The gap in r²SCAN is typically 20 to 30% too narrow, by our tests."], "caution": "Some of these results are doubtful; see the notes after them.", "values": {"host_band_gap_eV": 3.3, "stable_charges": [1, 0, -1], "transition_levels": [{"charges": "+1/0", "above_valence_band_eV": 2.4, "below_conduction_band_eV": 0.91, "kind": "electron localised at the defect"}, {"charges": "0/-1", "above_valence_band_eV": null, "below_conduction_band_eV": null}], "formation_energy_with_fermi_level_at_valence_band_top_eV": {"+1": -0.43, "0": 1.97, "-1": 5.22}, "formation_energy_with_fermi_level_in_mid_gap_eV": 1.22, "growth_for_these_energies": {"favours_the_defect": "most", "chemical_potentials_from_elements_at_0_K_eV": {"F": -4.32, "S": -0.84}, "in_equilibrium_with": ["solid SrS from the Materials Project", "solid B₆S from our own calculations", "solid SrF₂ from the Materials Project"]}, "unpaired_electrons": {"+1": 0, "0": 1, "-1": 0}, "capture_of_a_carrier": {"charge_before": 0, "captures": "hole", "zero_phonon_line_eV": 2.4, "relaxation_energy_eV": 1.51, "mean_phonon_energy_meV": null, "huang_rhys_factor": null, "classical_barrier_to_nonradiative_capture_eV": null, "emission_peak_if_radiative_eV": 0.89, "emission_width_at_300_K_eV": 0.78}}, "structure": {"cell": {"a": 10.241, "b": 6.646, "c": 15.512, "beta": 102.3}, "sites": [["Sr", "4e", 0, 0.0192, 0.25], ["Sr", "8f", 0.1628, 0.4862, 0.5868], ["B", "8f", 0.1386, 0.3967, 0.8649], ["S", "8f", 0.0744, 0.2027, 0.9294], ["S", "8f", 0.111, 0.3416, 0.3923], ["S", "8f", 0.2218, 0.3069, 0.7801]], "relaxed_in": "r²SCAN", "starting_structure": "a measured one from the Crystallography Open Database"}, "ground_state": {"method": "r²SCAN", "program": "our DFT code", "energy_above_hull_meV_per_atom": 0, "magnetic_order": "none"}, "notes_on_the_results": {"notes": ["Charges from +1 to −1 were calculated, in a supercell of 66 atoms whose images lie 10.2 Å apart. There, at one mean-value k-point, away from Γ, VASP relaxed 13 defect structures with PBEsol, and then, with r²SCAN, the best at each charge that the defect held. A relaxation stops, often at its first step in the second functional, once it is predicted to gain under 4 meV more in the first or 8 meV in the second, and that gain is counted. One that runs out of steps may have up to 50 meV left. The size correction (after Kumagai and Oba) uses a static permittivity of 8.8 to 9.2 by axis. Of three sites it is on the one that is lowest at a charge of +1, by 0.13 and 0.28 eV in PBEsol. Its other charges were started only there, and on another site its levels may differ.", "Aligned by the mean electrostatic potential, HSE06's valence-band top lies 0.43 eV below r²SCAN's, and its conduction-band bottom 0.20 eV above r²SCAN's, whose gap is 2.67 eV with the supercell's settings. Unless it is said below, a deep level stays put while those edges move, so its depth changes by that edge's shift.", "At the level (+1/0) the electron is localised on a single B (one with 1 F and 2 S neighbours). Its energy is taken from the orbital that it fills, in the distorted cell with that orbital empty, since r²SCAN would spread it out, and moves with the conduction-band bottom from r²SCAN to HSE06. The level (0/−1) isn't settled, since if the localised electron comes out too deep, it comes out too near the conduction band. The crossing (+1/−1) doesn't depend on that, and lies 2.82 eV above the valence-band top.", "At a charge of +1, it has 1 B at 1.39 Å, where S had 1 B at 1.81 Å, and lies 1.0 Å off the site. At a charge of −1, it has 3 Sr at 2.36 to 2.49 Å and 1 B at 2.80 Å, where S had 1 B at 1.81 Å, and lies 1.2 Å off the site, and one Sr atom has moved 1.2 Å towards the defect's site. At a charge of 0 the defect has the localised electron. 47% of its orbital is on one B, with 28% in all on two S and 10% on one F nearby. The B's bond to F, of 1.39 Å, lengthens by 0.08 Å, and its 2 bonds to S, of 1.79 Å, lengthen by 0.09 Å. The B moves 0.20 Å out of the plane of those three.", "At a charge of 0 the defect can capture a hole from the valence-band top, which frees 2.40 eV. The atoms then rearrange, by 8.7 amu^½ Å in mass-weighted distance, and give 1.51 eV to phonons, so the emission peaks at 0.89 eV. Of that relaxation, 0.21 eV is the correction for the cell's size, mostly for the ions' polarisation beyond it. The motion and its forces are only those within the cell. An atom moves by 1.5 Å or more, so that distance is too long if a like site lies nearer. By the forces that set off that motion, the phonons' mean energy is 58 meV, and so the Huang–Rhys factor is 26. That makes the band 0.70 eV wide at half its height in the cold, and 0.78 eV at 300 K. The two states' parabolas cross 0.13 eV up, which is the classical barrier to capture without light. Any error in HSE06's gap passes into these energies. One pair of parabolas doesn't describe so long a move, so the phonons' energy, the Huang–Rhys factor and the barrier can't be trusted. The hole is taken from its band's edge, though by this method it first traps itself in this crystal, by 0.27 eV, which would lower the zero-phonon line by as much. In our tests in GaN, this method's emission peaks were 0.15 to 0.9 eV too low.", "By this method an electron also traps itself in the perfect crystal, by perhaps 0.20 eV, so no more than the rest of its depth binds it to the defect.", "These numbers aren't settled, and are only for information. Counted from the valence-band top, the runs put the level (0/−1) at 3.25 eV.", "F₂ is taken as no richer than at 1000 K and 1 bar, and all else is at 0 K. With the Fermi level less than 0.43 eV above the valence-band top its energy is below zero, so it would form until it had pushed the Fermi level back.", "Only the nearest neighbours are listed, so longer bonds may be left out. HSE06 often makes so wide a gap too narrow, by a few tenths of an eV or, in the widest, by over 2 eV, so levels may lie further from one edge or both than is given, and one just inside the true gap may be missed. The edges' error also passes into the formation energies of charged states, and of those with a shallow or localised carrier."], "on_the_method": {"known_error": "Twenty donors' levels were 0.15 eV from measured ones on average, but the seven deeper than 0.1 eV were 0.4 off and the worst 1.4; formation energies were 0.5 eV off for Schottky and Frenkel pairs, nearly all in halides, and a like calculation of neutral oxygen vacancies was 0.8 eV off."}}, "run_times": {"this_property": ["Our DFT code, r²SCAN single point (22 atoms, 24 k-points): 12 s on 4 vCPUs (AMD EPYC).", "Our DFT code, HSE06 single point with band energies (22 atoms, 30 k-points, bands at 4 k-points): 2.3 min on 32 vCPUs (AMD EPYC).", "Our DFT code, r²SCAN single point with band energies (22 atoms, 36 k-points, bands at 4 k-points): 18 s on 4 vCPUs (AMD EPYC).", "Our DFT code, r²SCAN DFPT Γ-point phonons, permittivity and Born charges with their ground state (22 atoms, 32 k-points, further k-points of its own for the field's response): 81 s on 16 vCPUs (AMD EPYC).", "pydefect, finite-size charge corrections, 17 runs: 2 to 4 s each on 4 vCPUs (AMD EPYC), summing to 45 s.", "Its runs, timed or not, include those on the perfect crystal, and any on an element, but not those behind its hull of competing phases."]}}